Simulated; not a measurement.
{"formula": "Y6Ge2Te3Se", "space_group": "C2/m", "property": "Bader charges", "method": {"name": "r²SCAN+rVV10, with Bader's analysis of the density", "program": "our DFT code", "known_error": "In our tests on over 100 crystals, our DFT code's and VASP's mean charges of an element differed by 0.01 e in the median, and by about 0.3 e at most, in perchlorates, where our DFT code's match a calculation with all the electrons."}, "notes": ["A Bader charge is not an oxidation state: in a salt it's usually smaller, and in an alloy it also counts how the atoms share the space.", "Our own script averages the atoms' charges, and gives any maximum of the density on a bond between two like atoms of a non-metal or metalloid to those atoms.", "Electrons between the atoms, as in an electride, count as an atom's unless the density has a maximum there.", "The values leave out spin–orbit coupling."], "structure": {"cell": {"a": 18.585, "b": 4.209, "c": 8.548, "beta": 104.47}, "sites": [["Y", "4i", 0.1645, 0, 0.6058], ["Y", "4i", 0.1735, 0, 0.066], ["Y", "4i", 0.4897, 0, 0.2577], ["Ge", "4i", 0.3336, 0, 0.1684], ["Te", "2a", 0, 0, 0], ["Te", "4i", 0.3366, 0, 0.6659], ["Se", "2c", 0, 0, 0.5]], "relaxed_in": "r²SCAN+rVV10", "starting_structure": "a calculated one from the Alexandria database"}, "values": {"mean_charges_e": {"Y": 1.71, "Ge": -2.18, "Te": -1.44, "Se": -1.59}, "mean_basin_volumes_Å3": {"Y": 16.6, "Ge": 35.3, "Te": 40.2, "Se": 32.9}}, "ground_state": {"method": "r²SCAN+rVV10", "program": "our DFT code", "energy_above_hull_meV_per_atom": 7, "magnetic_order": "none"}, "run_times": {"this_property": ["Our DFT code, r²SCAN+rVV10 single point with Bader charges (12 atoms, 288 k-points): 25 s on 16 vCPUs (AMD EPYC)."]}}